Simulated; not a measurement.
{"formula": "Li4GaF7", "space_group": "F-43m", "property": "effective masses", "method": {"name": "r²SCAN without spin–orbit coupling or phonons, as the bare bands' conductivity masses, averaged over each edge's carriers at 300 K", "program": "The DFT code and BoltzTraP2 26.3.1", "known_error": "We have no test on bands as narrow as its holes', whose masses depend strongly on the functional, and whose real carriers often hop as small polarons, while in our tests the electrons' masses of 12 semiconductors were 8% off HSE06's."}, "notes": ["The distance to the next band is the least at one k-point, among the states within 0.1 eV of the edge.", "The remaining notes are on the crystal's structure and ground state.", "The gap of a halide in r²SCAN is typically 25 to 35% too narrow, by our tests."], "values": {"electron_mass_mₑ": 0.67, "electron_density_of_states_mass_mₑ": 0.67, "effective_density_of_conduction_states_at_300_K_per_cm3": 1.4e+19, "conduction_bottom_at": "Γ", "distance_to_the_next_conduction_band_eV": 3.46, "hole_mass_mₑ": 9.7, "hole_density_of_states_mass_mₑ": 22, "effective_density_of_valence_states_at_300_K_per_cm3": 2.6e+21, "valence_top_at": "Γ", "distance_to_the_next_valence_band_eV": 0.0}, "structure": {"cell": {"a": 8.203}, "sites": [["Li", "16e", 0.3739, 0.3739, 0.3739], ["Ga", "4a", 0, 0, 0], ["F", "4c", 0.25, 0.25, 0.25], ["F", "24f", 0.2331, 0, 0]], "relaxed_in": "r²SCAN", "starting_structure": "a calculated one, made by putting other elements into a structure from the Materials Project or the Crystallography Open Database and relaxing it with the learned potential PET-OMat"}, "ground_state": {"method": "r²SCAN", "program": "dft", "energy_above_hull_meV_per_atom": 39, "magnetic_order": "none"}, "notes_on_the_results": {"notes": ["Three bands meet at the valence top, to within 5 meV."]}, "run_times": {"this_property": ["r²SCAN single point with band energies, 3 runs (12 atoms, 4×4×4 k-mesh): from 11 s (bands at 20 k-points) to 22 s (bands at 79 k-points) on 4 vCPUs (Intel Xeon), summing to 45 s.", "r²SCAN single point with band energies, 2 runs (12 atoms, 4×4×4 k-mesh, bands at 320 k-points): 11 to 15 s each on 16 vCPUs (Intel Xeon).", "BoltzTraP2, band interpolation and Boltzmann transport (12 atoms, 7 bands, 95 irreducible k-points): 6 s on 4 vCPUs (Intel Xeon).", "Together these used 10 vCPU-minutes."]}}